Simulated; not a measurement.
{"formula": "TmCoGe2", "space_group": "Cmcm", "property": "orbital make-up of the electronic states", "method": {"name": "r²SCAN, with Löwdin's projections of the states", "program": "our DFT code", "known_error": "In our tests on 61 crystals, our DFT code and VASP agreed within 0.05 eV on a centre and 1 point on a share nine times in ten, but another choice of orbitals often changes a share by 10 to 60% of itself, and typically moves a centre by 0.1 eV, or by 0.3 for an early metal's d and 0.7 for a metal's p."}, "notes": ["Our DFT code projects the states on free atoms' orbitals, made orthogonal by Löwdin's method, and our own script averages over energy, so counts and shares are approximate.", "A shell's centre is the mean energy of the middle 80% of its filled states, over all its element's atoms, and its marks are the means around their 10% and 90% points. Its count includes its share of the bonds, so a formally empty shell has one too.", "Energies are from the Fermi level, and states are counted down to −12 eV, or −17 for Tm 5d, Ge 4s and Ge 4p. A shell may have gaps between its marks, so its centre is a mean and needn't be a level. Weight in a distant band can pull a mark far out, and the centre too.", "Densities of states are of both spins, and are converged to about 5%, except beside narrow peaks and in dips. Those at the Fermi level are averaged over about 0.1 eV, so beside a steep edge they take in its tail.", "The rest of the states lies in shells that aren't named, such as most elements' outer s, or in no orbital, as between the atoms. Most metals' empty p shells aren't projected on, so their neighbours' counts and shares take in part of that weight.", "The d shell of Tm is wide enough to take in part of the neighbours' states, so its weight in the filled states and at the Fermi level can be too high.", "The remaining notes are on the crystal's structure and ground state.", "A real form can lie above another if it is made at high pressure or temperature. DFT can also misrank two forms, as r²SCAN puts rutile above anatase, and hcp Co above bcc.", "Tm is calculated as trivalent, with its 4f electrons held in the core, so their moment and levels are left out. Its PAW file is pslibrary's, regenerated with an added f projector that was set by agreement with VASP.", "r²SCAN puts the magnetic metals Cr, Fe and Co too low in energy beside many of their compounds, so one that has been made can seem unstable, most of all where that element is among its competing phases."], "structure": {"cell": {"a": 4.06, "b": 16.468, "c": 4.076}, "sites": [["Tm", "4c", 0, 0.111, 0.25], ["Co", "4c", 0, 0.3206, 0.25], ["Ge", "4c", 0, 0.4557, 0.25], ["Ge", "4c", 0, 0.7493, 0.25]], "relaxed_in": "r²SCAN", "starting_structure": "a calculated one from the Materials Project"}, "values": {"filled_shells": {"Tm 5d": {"electrons_per_atom": 2.2, "centre_eV": -3.02, "lower_mark_eV": -9.0, "upper_mark_eV": -0.4}, "Co 3d": {"electrons_per_atom": 8.1, "centre_eV": -1.68, "lower_mark_eV": -3.6, "upper_mark_eV": -0.6}, "Ge 4s": {"electrons_per_atom": 1.3, "centre_eV": -9.29, "lower_mark_eV": -11.6, "upper_mark_eV": -4.7}, "Ge 4p": {"electrons_per_atom": 2.9, "centre_eV": -3.68, "lower_mark_eV": -7.7, "upper_mark_eV": -1.1}}, "states_at_the_fermi_level_per_eV_per_atom": 0.41, "mean_states_per_eV_per_atom_in_ranges_from_the_fermi_level": {"−1.5 to 0 eV": 1.02, "−0.3 to 0 eV": 0.49, "0 to 0.3 eV": 0.41, "0 to 1.5 eV": 0.34}, "shares_at_the_fermi_level_percent": {"Co 3d": 42, "Tm 5d": 25, "Ge 4p": 23, "Ge 4s": 4, "the rest": 6}, "states_at_the_fermi_level_per_eV_per_atom_of_its_element": {"Tm 5d": 0.41, "Co 3d": 0.68, "Ge 4s": 0.031, "Ge 4p": 0.19}}, "ground_state": {"method": "r²SCAN", "program": "our DFT code", "energy_above_hull_meV_per_atom": 34, "magnetic_order_without_4f_moments": "none"}, "notes_on_the_results": {"notes": ["Within 1.5 eV of the Fermi level the density of states, per eV and atom and averaged over about 0.1 eV, is highest (1.93) at −1.35 eV. It stays above half of that from −1.73 to −0.98 eV, which reaches beyond those 1.5 eV. Within 1.5 eV of the Fermi level it is lowest (0.24) at the upper end of that range.", "The remaining notes are on the crystal's structure and ground state.", "Another structure of this formula, one from Alexandria in space group Immm, lies 25 meV per atom below the crystal."]}, "run_times": {"this_property": ["Our DFT code, r²SCAN single point with density of states (8 atoms, 9×9×9 k-mesh, 4,624-point k-mesh for the density of states): 39 s on 16 vCPUs (AMD EPYC)."]}}